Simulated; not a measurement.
{"formula": "TlAg2HgF8", "space_group": "F222", "property": "magnetic ordering temperature, exchange couplings and magnons", "method": {"name": "r²SCAN fit to collinear orders' energies, with a classical Monte Carlo", "program": "The DFT code and UppASD 6.0.2", "known_error": "Our tests had too few crystals with such spins to give its error."}, "notes": ["These values belong to the calculated collinear order, which may well not be the real one, and another order would have others.", "The couplings are from the energies of collinear orders, with the relaxed crystal held. 14 runs were made, in cells of up to 48 atoms. The k-meshes have 30 to 60 points.", "The model leaves out anisotropy, which can hold a collinear order against a small gain.", "The Curie–Weiss temperature is much rougher than an ordering temperature, and can have the wrong sign where couplings compete.", "A coupling's neighbours are the number of such pairs that an atom of its first site has, on average.", "With the same couplings, quantum spins S would have mean-field and Curie–Weiss temperatures (S + 1)/S times as large as these classical ones.", "An element's sites are numbered as they come in the structure.", "The values leave out spin–orbit coupling.", "The remaining notes are on the crystal's structure and ground state.", "r²SCAN can choose the wrong magnetic order, or give one to a crystal that really has none."], "caution": "The crystal's structure or ground state is in some doubt; see the notes after the results.", "values": {"neel_temperature_K": null, "mean_field_temperature_K": null, "curie_weiss_temperature_K": 5.3, "model_keeps_the_order": false, "magnon_bandwidth_meV": null, "mean_spins_with_what_they_induce_μB": {"Ag2": 1.0}, "chief_couplings": [{"pair": "Ag2–Ag2", "distance_Å": 5.58, "neighbours": 4, "spins": "opposed", "J_meV": 0.02}, {"pair": "Ag2–Ag2", "distance_Å": 6.67, "neighbours": 4, "spins": "parallel", "J_meV": 0.17}, {"pair": "Ag2–Ag2", "distance_Å": 6.8, "neighbours": 4, "spins": "opposed", "J_meV": 0.23}, {"pair": "Ag2–Ag2", "distance_Å": 7.67, "neighbours": 2, "spins": "parallel", "J_meV": -0.15}, {"pair": "Ag2–Ag2", "distance_Å": 8.11, "neighbours": 2, "spins": "parallel", "J_meV": -0.01}]}, "structure": {"cell": {"a": 7.674, "b": 8.109, "c": 10.906}, "sites": [["Tl", "4a", 0, 0, 0], ["Ag", "4b", 0, 0, 0.5], ["Ag", "4c", 0.25, 0.25, 0.25], ["Hg", "4d", 0.25, 0.25, 0.75], ["F", "16k", 0.0425, 0.2417, 0.1197], ["F", "16k", 0.2296, 0.0359, 0.88]], "relaxed_in": "r²SCAN", "starting_structure": "a calculated one from the Alexandria database"}, "ground_state": {"method": "r²SCAN", "program": "dft", "energy_above_hull_meV_per_atom": 11, "magnetic_order": "antiferromagnetic", "kind_of_order_is_decided_in_this_method": false}, "notes_on_the_results": {"notes": ["They are fitted to E = −Σ J e·e over pairs of unit vectors, so a positive J favours parallel spins. There are 5 couplings, out to 8.1 Å, which take in those of longer bonds. The fit misses the energies by 0.01 meV per spin, where those energies span 1.6 meV per spin. Divalent silver is like divalent copper, for which KCuF₃ came out over four times too warm, and it has hardly been tested here. One of the orders lies 1.0 meV per spin below the calculated order.", "All of one atom's couplings add up to: Ag2 −0.66 meV. In such a sum each counts as positive where it favours this order. In the model, parallel spins lie 1.0 meV per spin below this order, with the structure held.", "Cooled in UppASD, the model ends in a spiral or canted state, 1.1 meV per spin below this order. In that state the Ag2–Ag2 pairs at 6.80 Å that are opposed in this order have a mean cosine of +1.00, and the Ag2–Ag2 pairs at 7.67 Å that are parallel in this order have a mean cosine of −0.22.", "In a classical Monte Carlo (UppASD) the cooled state orders at 3.7 K, against 5.6 K in mean field. Since that state isn't the collinear order that was calculated, neither of its temperatures is given as a value.", "The remaining notes are on the crystal's structure and ground state.", "The crystal's relaxation began in space group I-4m2 with 12 atoms in the primitive cell, and didn't keep that symmetry.", "The magnetic order is undecided, since the states that were compared may fill their orbitals differently.", "Against the structure on which the magnetic orders were first compared, the lowest one's relaxation strains the crystal by up to 4.4% and shifts atoms by up to 0.34 Å.", "Without a U, the gap in r²SCAN of a compound with moments on an open d shell can be several times too narrow."]}, "run_times": {"this_property": ["r²SCAN single point, 14 runs (spin-polarised): from 32 s to 2.6 min (both of those: 48 atoms, 30 k-points) on 16 vCPUs (Intel Xeon), summing to 15 min.", "UppASD, classical Heisenberg Monte Carlo temperature scan with the model's ground state (2 spins and 16 couplings per cell, supercells of some thousands of spins): 18 s on 16 vCPUs (AMD EPYC).", "Together these used 4.1 vCPU-hours."]}}